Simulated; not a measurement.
{"formula": "NiV2(PO4)3", "space_group": "P-1", "property": "effective masses", "method": {"name": "r²SCAN+U without spin–orbit coupling or phonons, as the bare bands' conductivity masses, averaged over each edge's carriers at 300 K", "program": "The DFT code and BoltzTraP2 26.3.1"}, "notes": ["A carrier's mass is the harmonic mean over directions.", "The distance to the next band is the least at one k-point, among the states within 0.1 eV of the edge.", "A density-of-states mass is that of one band with both spins which would hold as many carriers.", "The moments are held in their order, which a real crystal may have lost at 300 K. Another order, even of nearly the same energy, can halve or double a heavy mass.", "These masses can depend strongly on the U, and with the same U two codes differed by a quarter in one of our tests. Real carriers in such a crystal may hop as small polarons, which are left out.", "Coordinates of k are in the reciprocal axes of the conventional cell.", "The remaining notes are on the crystal's structure and ground state.", "The crystal's structure is within 0.1 Å of space group R-3c.", "In our tests on oxides, the gap in r²SCAN with a U missed measured ones by 0.5 eV on average, and was about as often too wide as too narrow.", "r²SCAN+U can choose the wrong magnetic order, or give one to a crystal that really has none.", "With a U, an order of the d orbitals can distort a crystal far more than it really does."], "caution": "Some of these results are doubtful; see the notes after them.", "values": {"electron_mass_mₑ": 12, "electron_masses_by_direction_mₑ": {"at 10° from [10−1]": 8.5, "at 3° from [101]": 12, "at 10° from the normal to the ac plane": 21}, "electron_density_of_states_mass_mₑ": 6.2, "effective_density_of_conduction_states_at_300_K_per_cm3": 3.9e+20, "conduction_bottom_at": "zone-boundary point k = (0.5, 0, 0.5)", "distance_to_the_next_conduction_band_of_its_spin_eV": 0.0, "distance_to_the_conduction_bottom_of_the_other_spin_eV": 1.05, "hole_mass_mₑ": 6.2, "hole_masses_by_direction_mₑ": {"at 4° from [101]": 3.8, "at 20° from [11−1]": 7.0, "at 19° from [1−10]": 13}, "hole_density_of_states_mass_mₑ": 4.3, "effective_density_of_valence_states_at_300_K_per_cm3": 2.3e+20, "valence_top_at": "zone-boundary point k = (0.5, 0, 0.5)", "distance_to_the_next_valence_band_of_its_spin_eV": 0.06, "distance_to_the_valence_top_of_the_other_spin_eV": 1.86}, "structure": {"cell": {"a": 8.34, "b": 8.362, "c": 8.396, "alpha": 61.01, "beta": 61.29, "gamma": 61.26}, "sites": [["Ni", "1a", 0, 0, 0], ["Ni", "1h", 0.5, 0.5, 0.5], ["V", "2i", 0.1426, 0.1386, 0.14], ["V", "2i", 0.3566, 0.3573, 0.357], ["P", "2i", 0.044, 0.7493, 0.4569], ["P", "2i", 0.25, 0.543, 0.9564], ["P", "2i", 0.4563, 0.0433, 0.7485], ["O", "2i", 0.0073, 0.8122, 0.6139], ["O", "2i", 0.0542, 0.9083, 0.2579], ["O", "2i", 0.0914, 0.7414, 0.9465], ["O", "2i", 0.1162, 0.3228, 0.4987], ["O", "2i", 0.1858, 0.3851, 0.9916], ["O", "2i", 0.2445, 0.5873, 0.4364], ["O", "2i", 0.2583, 0.0523, 0.9054], ["O", "2i", 0.3219, 0.4961, 0.1165], ["O", "2i", 0.387, 0.9935, 0.1842], ["O", "2i", 0.4126, 0.5615, 0.7577], ["O", "2i", 0.4404, 0.2429, 0.5857], ["O", "2i", 0.4956, 0.1168, 0.3236]], "relaxed_in": "r²SCAN+U (U = 2.4 eV on Ni and 1 eV on V)", "starting_structure": "a calculated one from the Materials Project"}, "ground_state": {"method": "r²SCAN+U", "program": "dft", "energy_above_hull_meV_per_atom": 20, "magnetic_order": "ferrimagnetic"}, "notes_on_the_results": {"notes": ["The gap of these bands, 0.22 eV, is well under HSE06's, 1.40, but HSE06 can overstate the gaps of such compounds, so either may be the nearer.", "The real crystal may be a metal, without these band edges.", "The remaining notes are on the crystal's structure and ground state.", "The crystal's relaxation began in space group R-3c with 36 atoms in the primitive cell, and didn't keep that symmetry."], "on_the_method": {"known_error": "We have no test on magnets or on bands as narrow as its electrons' and holes', whose masses depend strongly on the functional and the U, and whose real carriers often hop as small polarons."}}, "run_times": {"this_property": ["r²SCAN+U single point with band energies, 6 runs (36 atoms, 6×6×6 k-mesh, spin-polarised): from 85 s (bands at 1 k-point) to 3.5 min (bands at 320 k-points) on 16 vCPUs (AMD EPYC), summing to 15 min.", "BoltzTraP2, band interpolation and Boltzmann transport (36 atoms, 8 bands, 468 irreducible k-points): 7 s on 4 vCPUs (AMD EPYC).", "Together these used 4.0 vCPU-hours."]}}